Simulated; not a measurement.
{"formula": "Ca2Zn2Sb3", "space_group": "C2/m", "property": "band gap", "method": {"name": "HSE06, without phonons or spin–orbit coupling, but for the values that name the coupling", "program": "dft", "known_error": "In our tests on 27 semiconductors to which it gave under 1 eV, HSE06 missed the measured gap by 0.2 eV on average."}, "notes": ["HSE06's band edges were sought on its k-mesh, at points where the ground state's bands lie at or near their edges, and where its own levels pointed to a narrower gap. So a place that symmetry doesn't fix is usually taken from those bands, and is only rough.", "The change that spin–orbit coupling makes to the gap is from HSE06 made self-consistent with it.", "In our tests on 16 gaps under 4 eV, HSE06 with the coupling was 0.2 eV narrower than measured on average, and it can be 1 eV narrower in an ionic crystal.", "Coordinates of k are in the reciprocal axes of the conventional cell.", "The remaining notes are on the crystal's structure and ground state.", "The ground state's two gaps alone don't show whether spin–orbit coupling has inverted the bands."], "values": {"band_gap_eV": 0.49, "gap_type": "indirect, but nearly direct", "valence_top_at": "near k = (0.38, 0, 0.15)", "conduction_bottom_at": "near k = (0.56, 0, 0.01)", "least_direct_gap_eV": 0.51, "least_direct_gap_at": "near k = (0.46, 0, 0.08)", "band_gap_with_spin_orbit_eV": 0.37, "gap_type_with_spin_orbit": "indirect", "least_direct_gap_with_spin_orbit_eV": 0.42}, "structure": {"cell": {"a": 16.539, "b": 4.464, "c": 12.219, "beta": 126.15}, "sites": [["Ca", "4i", 0.0983, 0, 0.4435], ["Ca", "4i", 0.2382, 0, 0.8381], ["Zn", "4i", 0.0923, 0, 0.1608], ["Zn", "4i", 0.4581, 0, 0.1894], ["Sb", "4i", 0.1158, 0, 0.9627], ["Sb", "4i", 0.3396, 0, 0.6849], ["Sb", "4i", 0.4098, 0, 0.3672]], "relaxed_in": "r²SCAN+rVV10", "starting_structure": "a calculated one from the Alexandria database"}, "ground_state": {"method": "r²SCAN+rVV10", "program": "dft", "energy_above_hull_meV_per_atom": 8, "band_gap_eV": 0.22, "band_gap_with_spin_orbit_eV": 0.14, "magnetic_order": "none"}, "notes_on_the_results": {"notes": ["At their nearest, the two edges' k-points lie 0.08 Å⁻¹ apart."]}, "run_times": {"this_property": ["HSE06 single point with band energies, 2 runs (14 atoms, 54 k-points): 25 s (bands at 6 k-points) and 36 s (bands at 9 k-points) on 32 vCPUs (AMD EPYC).", "HSE06 single point with band energies, 6 runs (14 atoms): from 21 s (16 k-points, bands at 6 k-points) to 38 s (30 k-points, bands at 6 k-points) on 16 vCPUs (AMD EPYC), summing to 3.0 min.", "HSE06+SOC single point with band energies, 4 runs (14 atoms, 30 k-points): from 2.0 min (bands at 11 k-points) to 2.9 min (bands at 10 k-points) on 32 vCPUs (AMD EPYC), summing to 9.3 min.", "Together these used 6.3 vCPU-hours."]}}